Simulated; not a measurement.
{"material": "amorphous SiO₂/largely crystalline HfO₂ with an oxide layer of 50% W and 50% Zr, at 10.9×10¹⁴ cations/cm²", "family": "thinner and thicker dipole layers between amorphous silica and largely crystalline hafnia", "design": {"dopant": "Zr", "codopant": "W", "share": 50, "cations": 12}, "added_cations_1e14_per_cm2": {"W": 5.44, "Zr": 5.44}, "method": "Learned potentials made this structure. NEP89 quenched the two films, and PET-MAD relaxed them, and then, with every mass set to 25 u, melted the middle of the stack at 5000 K, held it at 3200 K for 4.5 ps, cooled it to 1400 K in 9 ps and then to 100 K, and relaxed it. r²SCAN at 500 eV (PAW, Γ point, dipole correction) then relaxed it for up to 12 steps, towards 0.12 eV/Å. Atoms tagged 0 stayed where the potentials put them, and those tagged 2 moved as one body. The undoped stacks' and crystalline oxides' values were calculated beforehand in the DFT code, with the same PAW files. A threshold shift is the vacuum step of a blank, which is the same stack with a layer of HfO₂, less this stack's. The blank's layer has as many cations as this one. What HSE06 adds to the blank is taken from a blank with eight. No cell was tested for whether bonds still join the silica to the hafnia.", "check_against_measurements": "At this dose the method failed its check. With La, Al and Y, mean shifts from the blank were 0.37 V off, where predicting no shift gives 0.29, though the three came out in the measured order. From the stack with no layer, which wasn't the check's zero, they were 0.20 V off. The measured values were interpolated or scaled from other doses, and the other elements and quantities are unchecked at this one. No measured shift was compared for W. No measured shift was compared for Zr.", "limits": "There is no silicon channel, gate metal or fixed charge, and the layer was put at the interface by hand. The potentials have no explicit long-range electrostatics. PET-MAD's energies favour large dipoles more than r²SCAN's do, so it probably exaggerates differences between layers. The slab's free faces can set its gap. The melt's height is fixed by an assumed volume for each oxide, which the added thickness mostly repeats.", "note": "This is one small glass. Its step scatters from glass to glass by 0.6 to 1.2 V, depending on the layer, so only the mean of many is a prediction. A state's shares are as the DFT code divides it among the atoms, and another division would give other shares.", "zero_of_the_shifts": "The blank only adds HfO₂ to HfO₂, which should shift nothing, yet its vacuum step lies 0.41 ± 0.05 V from that of the stack with no layer, for an unknown cause. So the zero of these shifts is unsure by about that much, and those from the blank were mostly more negative than the measured ones. This layer's mean shift is negative from the blank and positive from the stack with no layer, so the calculation doesn't show which way it moves a threshold.", "threshold_shift_of_all_cells_V": {"mean": -0.16, "standard_error": 0.068, "cells": 128, "mean_from_the_stack_with_no_layer": 0.25}, "r2SCAN": {"vacuum_step_hafnia_less_silica_eV": -0.701, "slab_gap_eV": 3.085, "highest_filled_state_shares": {"O": 0.95, "Si": 0.0, "Hf": 0.05, "W": 0.0, "Zr": 0.0}, "lowest_empty_state_shares": {"O": 0.35, "Si": 0.0, "Hf": 0.03, "W": 0.54, "Zr": 0.08}, "threshold_shift_V": -0.864, "largest_force_left_eV_per_angstrom": 0.103, "dopants": {"W": {"effective_coordination_number": 4.36, "oxygen_bond_angstrom": 1.816, "share_of_its_oxygens_on_Si": 0.15, "share_of_its_oxygens_on_Hf": 0.44}, "Zr": {"effective_coordination_number": 5.36, "oxygen_bond_angstrom": 2.069, "share_of_its_oxygens_on_Si": 0.16, "share_of_its_oxygens_on_Hf": 0.58}}, "Si_O_Si_bridges": 43, "oxygens_on_one_Si": 10, "O_O_bonds": 0}, "structure_from_the_learned_potentials": {"cell_angstrom": [10.5, 10.5, 32.0], "elements": "O O O O O O Si O O O O O Si Si O O Si O O Si O O Si Si O O O Si O Si Si O O O O O Si O O O Si O O Si Si Si O Si Si Si Si Si O O Si Si O O O O O Si O O Si O O O O O O O Hf O Hf Hf O Hf Hf Hf O Hf O O O O O O O Hf Hf O Hf Hf O O O O Hf O O O Hf O O O O Hf O O O O O Hf O O O Hf Hf Hf O Hf O O O Hf Hf O O O O O O O O O O Hf Hf O O O Hf O O W O O O W O W O O O O O O O W O W Zr O O O Zr O O O O W O O O Zr O O Zr O O Zr O O Zr O", "tags": "110111010000111101000011111101010110011010100010111110011111100110000001211121212222122121212111212211212112111221112111122221221122122221211122111111111111111111111111111111111111111111", "positions_angstrom": [[8.936, 3.301, 11.62], [9.815, 3.17, 18.261], [5.738, 10.232, 6.431], [7.336, 4.559, 14.054], [3.225, 10.302, 10.864], [4.632, 1.957, 10.273], [6.43, 6.566, 7.66], [7.812, 5.674, 11.67], [1.25, 0.537, 7.545], [0.655, 1.933, 5.424], [3.642, 8.702, 6.87], [6.142, 5.999, 9.181], [8.014, 0.221, 13.323], [5.129, 6.826, 10.182], [10.056, 1.334, 9.218], [3.58, 6.842, 17.172], [0.728, 7.141, 8.061], [2.19, 1.847, 9.617], [9.621, 7.134, 5.514], [8.644, 1.46, 8.399], [10.139, 5.967, 7.818], [3.02, 0.403, 5.752], [3.856, 5.242, 12.692], [7.52, 0.788, 16.13], [8.3, 7.983, 12.606], [7.945, 0.903, 11.87], [4.202, 9.154, 13.054], [9.759, 8.428, 13.096], [0.461, 9.756, 5.319], [5.489, 8.817, 13.985], [0.999, 1.764, 8.581], [4.433, 6.064, 11.407], [2.16, 6.698, 7.408], [1.033, 7.37, 9.61], [6.34, 2.907, 11.826], [4.944, 6.432, 6.945], [1.363, 0.512, 5.928], [7.722, 2.258, 9.522], [8.056, 1.147, 14.64], [7.773, 0.113, 8.173], [3.532, 0.931, 9.724], [8.379, 9.39, 6.002], [10.22, 9.851, 15.942], [7.14, 9.61, 7.059], [4.124, 10.233, 6.809], [3.674, 7.267, 7.58], [3.559, 0.522, 17.414], [10.28, 2.947, 6.409], [10.402, 7.085, 10.686], [7.719, 7.255, 11.277], [3.385, 10.422, 12.492], [7.717, 2.35, 11.15], [10.329, 5.513, 11.047], [0.056, 8.493, 7.465], [9.87, 8.713, 6.012], [4.78, 2.484, 11.799], [5.889, 1.237, 16.158], [8.908, 7.542, 10.18], [3.809, 3.709, 12.166], [0.336, 7.986, 11.976], [9.884, 4.967, 13.476], [9.252, 5.818, 6.462], [8.962, 2.128, 6.947], [6.262, 7.822, 10.855], [9.186, 4.829, 12.009], [9.746, 4.379, 5.818], [3.961, 7.389, 9.176], [6.796, 8.162, 7.723], [7.65, 5.815, 6.867], [4.055, 0.388, 8.303], [0.745, 3.134, 7.724], [1.929, 10.446, 13.265], [5.189, 6.728, 25.151], [6.129, 5.458, 16.474], [5.177, 0.618, 21.346], [8.589, 5.784, 21.266], [5.188, 2.844, 26.624], [6.957, 8.422, 22.531], [3.438, 4.14, 26.254], [3.955, 8.78, 17.183], [1.689, 2.845, 26.627], [6.94, 9.392, 26.252], [10.439, 0.362, 24.866], [6.939, 2.891, 24.67], [7.353, 7.485, 20.692], [5.191, 8.097, 26.622], [5.188, 0.037, 26.676], [1.52, 1.444, 15.666], [3.437, 2.89, 24.669], [1.678, 5.835, 21.347], [3.439, 9.391, 26.252], [10.386, 4.88, 21.073], [6.936, 4.141, 26.254], [10.372, 3.266, 22.539], [1.759, 9.555, 22.773], [1.603, 4.401, 22.916], [3.439, 0.363, 24.862], [8.635, 9.547, 22.814], [8.687, 6.727, 25.152], [10.442, 8.141, 24.666], [1.995, 3.538, 18.609], [8.744, 1.792, 23.025], [10.439, 9.388, 26.253], [1.689, 1.668, 23.066], [3.44, 5.613, 24.865], [8.638, 4.33, 22.787], [3.509, 9.88, 20.975], [1.688, 6.727, 25.15], [5.031, 4.253, 22.806], [0.206, 7.486, 20.71], [1.614, 4.971, 15.86], [8.689, 8.096, 26.623], [8.688, 0.038, 26.681], [6.857, 3.265, 22.616], [5.258, 1.731, 23.03], [8.363, 5.352, 19.169], [10.44, 2.888, 24.672], [8.6, 0.552, 21.384], [10.475, 8.567, 22.559], [1.87, 0.551, 21.298], [6.705, 9.821, 13.602], [5.19, 1.478, 25.151], [3.44, 8.14, 24.667], [1.688, 5.286, 26.677], [5.188, 5.287, 26.679], [7.297, 9.009, 19.059], [1.689, 1.477, 25.154], [8.69, 2.846, 26.627], [5.369, 5.968, 19.232], [6.926, 1.982, 21.053], [8.685, 5.286, 26.68], [6.937, 5.613, 24.864], [3.302, 4.621, 20.98], [6.942, 8.141, 24.666], [1.688, 8.095, 26.621], [6.941, 0.365, 24.864], [1.69, 0.036, 26.679], [3.485, 8.495, 22.548], [10.438, 4.141, 26.256], [6.847, 9.863, 20.976], [5.312, 7.012, 22.921], [8.75, 7.034, 22.904], [8.691, 1.478, 25.155], [10.436, 5.613, 24.866], [5.08, 8.851, 15.547], [4.755, 1.786, 17.479], [9.453, 8.57, 18.612], [5.419, 9.076, 18.499], [0.165, 7.045, 17.064], [0.601, 7.659, 18.75], [6.592, 3.715, 18.237], [6.791, 5.559, 18.266], [7.654, 9.755, 16.687], [10.342, 7.732, 14.453], [1.923, 8.755, 18.479], [1.57, 6.062, 19.072], [9.48, 2.347, 20.586], [8.23, 0.369, 19.293], [1.563, 7.058, 22.98], [6.467, 5.862, 14.7], [2.373, 5.786, 13.072], [0.667, 2.592, 19.295], [8.0, 2.38, 18.967], [3.578, 1.834, 21.055], [3.396, 7.122, 21.111], [4.726, 5.248, 14.066], [2.728, 5.092, 17.428], [5.225, 9.566, 22.793], [10.451, 10.233, 21.232], [5.976, 7.326, 13.586], [6.823, 4.8, 21.189], [1.218, 10.387, 15.061], [7.907, 6.952, 15.245], [1.158, 0.901, 19.168], [4.04, 3.414, 17.15], [4.963, 5.718, 21.34], [5.492, 1.447, 19.052], [1.29, 2.708, 21.047], [0.875, 5.89, 14.309], [4.29, 1.259, 12.769], [7.448, 7.284, 17.76], [3.246, 3.181, 22.538], [8.166, 1.835, 17.097], [2.399, 9.305, 15.785], [9.002, 8.176, 16.411], [9.527, 10.008, 13.368]]}, "structure_after_r2SCAN": {"cell_angstrom": [10.5, 10.5, 32.0], "elements": "O O O O O O Si O O O O O Si Si O O Si O O Si O O Si Si O O O Si O Si Si O O O O O Si O O O Si O O Si Si Si O Si Si Si Si Si O O Si Si O O O O O Si O O Si O O O O O O O Hf O Hf Hf O Hf Hf Hf O Hf O O O O O O O Hf Hf O Hf Hf O O O O Hf O O O Hf O O O O Hf O O O O O Hf O O O Hf Hf Hf O Hf O O O Hf Hf O O O O O O O O O O Hf Hf O O O Hf O O W O O O W O W O O O O O O O W O W Zr O O O Zr O O O O W O O O Zr O O Zr O O Zr O O Zr O", "tags": "110111010000111101000011111101010110011010100010111110011111100110000001211121212222122121212111212211212112111221112111122221221122122221211122111111111111111111111111111111111111111111", "positions_angstrom": [[8.966, 3.481, 11.582], [9.993, 3.609, 18.193], [5.738, 10.232, 6.431], [7.485, 4.842, 14.307], [3.345, 10.399, 10.878], [4.611, 2.13, 10.223], [6.43, 6.566, 7.66], [7.862, 5.845, 11.756], [1.25, 0.537, 7.545], [0.655, 1.933, 5.424], [3.642, 8.702, 6.87], [6.142, 5.999, 9.181], [8.071, 0.48, 13.32], [5.172, 6.89, 10.172], [10.058, 1.321, 9.212], [3.695, 7.357, 17.302], [0.728, 7.141, 8.061], [2.187, 1.854, 9.612], [9.621, 7.134, 5.514], [8.644, 1.46, 8.399], [10.139, 5.967, 7.818], [3.02, 0.403, 5.752], [3.965, 5.409, 12.754], [7.624, 1.254, 16.099], [8.339, 8.195, 12.578], [7.973, 1.092, 11.838], [4.247, 9.376, 13.161], [9.796, 8.65, 13.074], [0.461, 9.756, 5.319], [5.567, 9.098, 14.065], [0.999, 1.764, 8.581], [4.523, 6.203, 11.451], [2.16, 6.698, 7.408], [1.056, 7.444, 9.59], [6.373, 3.106, 11.73], [4.944, 6.432, 6.945], [1.363, 0.512, 5.928], [7.758, 2.345, 9.479], [8.146, 1.486, 14.577], [7.773, 0.113, 8.173], [3.574, 1.011, 9.711], [8.379, 9.39, 6.002], [10.36, 10.228, 15.862], [7.14, 9.61, 7.059], [4.124, 10.233, 6.809], [3.674, 7.267, 7.58], [3.66, 0.998, 17.464], [10.28, 2.947, 6.409], [10.433, 7.237, 10.69], [7.76, 7.406, 11.287], [3.47, 10.606, 12.494], [7.756, 2.521, 11.101], [10.375, 5.675, 11.081], [0.056, 8.493, 7.465], [9.87, 8.713, 6.012], [4.818, 2.668, 11.745], [5.973, 1.645, 16.1], [8.936, 7.658, 10.17], [3.872, 3.88, 12.211], [0.362, 8.187, 11.944], [9.971, 5.112, 13.499], [9.252, 5.818, 6.462], [8.962, 2.128, 6.947], [6.309, 7.918, 10.787], [9.243, 4.989, 12.048], [9.746, 4.379, 5.818], [3.961, 7.389, 9.176], [6.796, 8.162, 7.723], [7.65, 5.815, 6.867], [4.055, 0.388, 8.303], [0.745, 3.134, 7.724], [1.992, 10.696, 13.216], [5.401, 7.382, 25.19], [6.157, 5.985, 16.575], [5.38, 1.239, 21.386], [8.804, 6.405, 21.313], [5.4, 3.498, 26.663], [7.155, 9.054, 22.572], [3.65, 4.794, 26.293], [4.102, 9.276, 17.271], [1.901, 3.498, 26.666], [7.152, 10.045, 26.291], [10.651, 1.015, 24.905], [7.15, 3.544, 24.709], [7.549, 8.099, 20.732], [5.403, 8.75, 26.661], [5.4, 0.69, 26.715], [1.675, 1.851, 15.547], [3.649, 3.543, 24.708], [1.881, 6.443, 21.383], [3.651, 10.044, 26.291], [10.591, 5.479, 21.102], [7.148, 4.794, 26.293], [10.579, 3.901, 22.588], [1.962, 10.189, 22.817], [1.811, 5.026, 22.942], [3.651, 1.016, 24.901], [8.828, 10.186, 22.849], [8.899, 7.38, 25.191], [10.654, 8.794, 24.705], [2.14, 4.136, 18.694], [8.954, 2.426, 23.04], [10.651, 10.042, 26.292], [1.915, 2.31, 23.109], [3.652, 6.267, 24.904], [8.85, 4.964, 22.83], [3.709, 10.496, 21.012], [1.9, 7.38, 25.189], [5.24, 4.885, 22.86], [0.356, 8.092, 20.749], [1.739, 5.459, 15.935], [8.901, 8.749, 26.662], [8.9, 0.691, 26.72], [7.068, 3.886, 22.641], [5.477, 2.367, 23.058], [8.559, 5.966, 19.215], [10.652, 3.542, 24.711], [8.793, 1.172, 21.41], [10.673, 9.2, 22.604], [2.073, 1.169, 21.348], [6.768, 10.094, 13.634], [5.402, 2.131, 25.19], [3.652, 8.793, 24.706], [1.9, 5.94, 26.716], [5.4, 5.94, 26.718], [7.478, 9.578, 19.102], [1.901, 2.13, 25.193], [8.902, 3.499, 26.666], [5.56, 6.569, 19.312], [7.118, 2.597, 21.058], [8.897, 5.94, 26.719], [7.149, 6.266, 24.903], [3.509, 5.232, 21.015], [7.154, 8.795, 24.706], [1.9, 8.748, 26.66], [7.153, 1.018, 24.903], [1.902, 0.689, 26.718], [3.687, 9.122, 22.587], [10.65, 4.794, 26.295], [7.042, 10.477, 21.01], [5.518, 7.654, 22.964], [8.952, 7.671, 22.945], [8.903, 2.131, 25.194], [10.648, 6.266, 24.905], [5.221, 9.201, 15.632], [4.891, 2.233, 17.457], [9.577, 9.109, 18.625], [5.594, 9.615, 18.543], [0.273, 7.544, 17.123], [0.734, 8.2, 18.786], [6.772, 4.298, 18.314], [6.964, 6.121, 18.344], [7.817, 10.252, 16.706], [10.425, 7.98, 14.425], [2.046, 9.313, 18.498], [1.73, 6.645, 19.128], [9.643, 2.958, 20.552], [8.421, 0.933, 19.3], [1.756, 7.693, 23.009], [6.573, 6.19, 14.8], [2.482, 5.975, 13.121], [0.811, 3.144, 19.328], [8.163, 2.908, 18.925], [3.785, 2.456, 21.089], [3.594, 7.735, 21.164], [4.883, 5.461, 14.092], [2.909, 5.584, 17.47], [5.424, 10.206, 22.838], [10.65, 10.862, 21.277], [6.032, 7.608, 13.644], [7.03, 5.423, 21.245], [1.377, 10.759, 15.032], [7.999, 7.342, 15.282], [1.382, 1.481, 19.204], [4.188, 3.869, 17.171], [5.165, 6.337, 21.404], [5.692, 1.979, 19.012], [1.439, 3.278, 21.084], [0.94, 6.135, 14.295], [4.381, 1.438, 12.725], [7.575, 7.825, 17.76], [3.462, 3.803, 22.573], [8.2, 2.382, 17.028], [2.581, 9.742, 15.799], [9.107, 8.602, 16.426], [9.551, 10.226, 13.34]]}, "run_times": ["melt and quench of 2 cells with the learned potential PET-MAD, 64 runs (186 atoms): 4,592 to 6,851 s each on 4 vCPUs (AMD EPYC).", "r²SCAN relaxation, 128 runs (186 atoms): 148 to 1,033 s each on 16 vCPUs (AMD EPYC, Intel Xeon).", "HSE06 single point, 4 runs (186 atoms): 611 to 1,264 s each on 16 vCPUs (AMD EPYC, Intel Xeon)."]}